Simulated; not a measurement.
{"formula": "C9H4ClNO4", "space_group": "P2_1/c", "property": "electric field gradients and quadrupole couplings", "method": {"name": "r²SCAN+rVV10", "program": "dft", "known_error": "In our tests on 74 crystals, 83 quadrupole couplings of various elements lay typically 10% from the measured ones, and within 25% four times in five, though small ones can be far off."}, "notes": ["The gradients are for atoms at rest. Vzz is the tensor's principal value of largest size. A coupling is the size of eQVzz/h, for the isotope's tabulated quadrupole moment Q (Stone, IAEA, INDC(NDS)-0833, 2021). A site's number counts its element's sites in the structure's order.", "Our tests had no ²H, and no ¹⁴N in a molecule. Where water or a CH₃, NH₃ or NH₄ group turns, a measured coupling is an average, and can be far smaller.", "The remaining notes are on the crystal's structure and ground state.", "In a crystal of molecules, the gap in r²SCAN+rVV10 was typically 35 to 45% narrower than by G₀W₀ in our tests."], "caution": "Some of these results are doubtful; see the notes after them.", "values": {"sites": {"C1": {"Vzz_1e21_V_per_m2": 3.05, "asymmetry": 0.13}, "C2": {"Vzz_1e21_V_per_m2": -3.85, "asymmetry": 0.39}, "C3": {"Vzz_1e21_V_per_m2": 2.37, "asymmetry": 0.37}, "C4": {"Vzz_1e21_V_per_m2": 3.67, "asymmetry": 0.03}, "C5": {"Vzz_1e21_V_per_m2": 3.12, "asymmetry": 0.38}, "C6": {"Vzz_1e21_V_per_m2": -1.38, "asymmetry": 0.9}, "C7": {"Vzz_1e21_V_per_m2": -3.14, "asymmetry": 0.34}, "C8": {"Vzz_1e21_V_per_m2": -3.48, "asymmetry": 0.15}, "C9": {"Vzz_1e21_V_per_m2": 2.79, "asymmetry": 0.04}, "H1": {"Vzz_1e21_V_per_m2": 2.85, "asymmetry": 0.06, "isotope": "2H", "quadrupole_coupling_size_MHz": 0.197, "highest_NQR_line_MHz": 0.151}, "H2": {"Vzz_1e21_V_per_m2": 2.84, "asymmetry": 0.07, "isotope": "2H", "quadrupole_coupling_size_MHz": 0.196, "highest_NQR_line_MHz": 0.151}, "H3": {"Vzz_1e21_V_per_m2": 2.86, "asymmetry": 0.04, "isotope": "2H", "quadrupole_coupling_size_MHz": 0.197, "highest_NQR_line_MHz": 0.15}, "H4": {"Vzz_1e21_V_per_m2": 2.84, "asymmetry": 0.07, "isotope": "2H", "quadrupole_coupling_size_MHz": 0.196, "highest_NQR_line_MHz": 0.15}, "O1": {"Vzz_1e21_V_per_m2": 15.3, "asymmetry": 0.14, "isotope": "17O", "quadrupole_coupling_size_MHz": 9.47, "highest_NQR_line_MHz": 2.83}, "O2": {"Vzz_1e21_V_per_m2": -13.9, "asymmetry": 0.18, "isotope": "17O", "quadrupole_coupling_size_MHz": 8.58, "highest_NQR_line_MHz": 2.56}, "O3": {"Vzz_1e21_V_per_m2": -22.7, "asymmetry": 0.57, "isotope": "17O", "quadrupole_coupling_size_MHz": 14.0, "highest_NQR_line_MHz": 3.98}, "O4": {"Vzz_1e21_V_per_m2": -22.4, "asymmetry": 0.6, "isotope": "17O", "quadrupole_coupling_size_MHz": 13.8, "highest_NQR_line_MHz": 3.91}, "N": {"Vzz_1e21_V_per_m2": -1.69, "asymmetry": 0.42, "isotope": "14N", "quadrupole_coupling_size_MHz": 0.834, "highest_NQR_line_MHz": 0.714}, "Cl": {"Vzz_1e21_V_per_m2": 36.7, "asymmetry": 0.23, "Vzz_axis": "towards a neighbouring C", "isotope": "35Cl", "quadrupole_coupling_size_MHz": 72.5, "highest_NQR_line_MHz": 36.6}}}, "structure": {"cell": {"a": 8.423, "b": 13.255, "c": 8.255, "beta": 113.17}, "sites": [["C", "4e", 0.009, 0.0627, 0.2124], ["C", "4e", 0.0637, 0.6176, 0.8942], ["C", "4e", 0.0842, 0.1066, 0.7583], ["C", "4e", 0.1096, 0.0165, 0.8494], ["C", "4e", 0.1534, 0.052, 0.3664], ["C", "4e", 0.1843, 0.5393, 0.9599], ["C", "4e", 0.2324, 0.7334, 0.1201], ["C", "4e", 0.3348, 0.5597, 0.1149], ["C", "4e", 0.3567, 0.6531, 0.1893], ["H", "4e", 0.0117, 0.6317, 0.3628], ["H", "4e", 0.174, 0.169, 0.8048], ["H", "4e", 0.2215, 0.0073, 0.9717], ["H", "4e", 0.2461, 0.1128, 0.4144], ["O", "4e", 0.0875, 0.7091, 0.9755], ["O", "4e", 0.2464, 0.6814, 0.6762], ["O", "4e", 0.3495, 0.1723, 0.1646], ["O", "4e", 0.486, 0.7093, 0.4737], ["N", "4e", 0.4903, 0.1798, 0.1555], ["Cl", "4e", 0.4817, 0.0342, 0.7053]], "relaxed_in": "r²SCAN+rVV10", "starting_structure": "a measured one from the Crystallography Open Database"}, "ground_state": {"method": "r²SCAN+rVV10", "program": "dft", "energy_above_hull_meV_per_atom": 467, "magnetic_order": "none"}, "notes_on_the_results": {"notes": ["By Löwdin's projections, Cl's p orbital along the axis of Vzz holds 1.22 electrons, and the two across it 1.91 each on average. These counts move charge from anions to cations, so they compare only between sites with like neighbours, and to about 0.03 electron. In our tests such counts followed large changes of a gradient, but not always those of about 10%.", "Where the asymmetry is near 1, Vzz's sign and axis say little.", "The remaining notes are on the crystal's structure and ground state.", "Its volume ends 7% smaller than in the measured structure from which it began. The calculation leaves out thermal and zero-point expansion."]}, "run_times": {"this_property": ["r²SCAN+rVV10 single point with electric field gradients (76 atoms, 48 k-points): 43 s on 16 vCPUs (Intel Xeon).", "r²SCAN+rVV10 single point (76 atoms, 48 k-points): 1.9 min on 16 vCPUs (Intel Xeon).", "Together these used 42 vCPU-minutes."]}}